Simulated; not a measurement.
{"formula": "FeRuIr", "space_group": "Imm2", "property": "Bader charges", "method": {"name": "r²SCAN, with Bader's analysis of the density", "program": "our DFT code", "known_error": "In our tests on over 100 crystals, our DFT code's and VASP's mean charges of an element differed by 0.01 e in the median, and by about 0.3 e at most, in perchlorates, where our DFT code's match a calculation with all the electrons."}, "notes": ["A Bader charge is not an oxidation state: in a salt it's usually smaller, and in an alloy it also counts how the atoms share the space.", "Our own script averages the atoms' charges, and gives any maximum of the density on a bond between two like atoms of a non-metal or metalloid to those atoms.", "Electrons between the atoms, as in an electride, count as an atom's unless the density has a maximum there.", "The values leave out spin–orbit coupling.", "The remaining notes are on the crystal's structure and ground state.", "r²SCAN puts the magnetic metals Cr, Fe and Co too low in energy beside many of their compounds, so one that has been made can seem unstable, most of all where that element is among its competing phases.", "r²SCAN can give a metal moments that are too large, or that the real one lacks, and can choose the wrong order."], "caution": "The crystal's structure or ground state is in some doubt; see the notes after the results.", "values": {"mean_charges_e": {"Fe": 0.59, "Ru": -0.02, "Ir": -0.57}, "mean_basin_volumes_Å3": {"Fe": 9.8, "Ru": 13.9, "Ir": 16.2}}, "structure": {"cell": {"a": 2.706, "b": 3.684, "c": 7.999}, "sites": [["Fe", "2a", 0, 0, 0], ["Ru", "2a", 0, 0, 0.3371], ["Ir", "2a", 0, 0, 0.6652]], "relaxed_in": "r²SCAN", "starting_structure": "a calculated one from the Alexandria database"}, "ground_state": {"method": "r²SCAN", "program": "our DFT code", "energy_above_hull_meV_per_atom": 142, "magnetic_order": "antiferromagnetic"}, "notes_on_the_results": {"notes": ["The remaining notes are on the crystal's structure and ground state.", "A non-collinear magnetic order, of which none was calculated, is likely to be lower.", "In its magnetic order, a distortion shifts atoms by up to 0.02 Å, which is averaged out in the structure that is given."]}, "run_times": {"this_property": ["Our DFT code, r²SCAN single point with Bader charges (12 atoms, 1,600 k-points, spin-polarised): 5.6 min on 16 vCPUs (AMD EPYC)."]}}